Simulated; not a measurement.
{"formula": "NdAlGe", "space_group": "I4_1md", "property": "sound speeds, the Debye temperature, and rough estimates of the thermal conductivity", "method": {"name": "Christoffel's equation for sound, starting from the crystal as relaxed in r²SCAN+D3", "program": "dft", "run_in": "r²SCAN+D3", "by_quantity": ["Debye temperature, longitudinal speed of sound, transverse speed of sound: r²SCAN+D3, from the elastic constants"], "in_general": "The elastic constants, from strained cells in the ground state's own method, give the speeds and the Debye temperature. Cahill's model gives the conductivity of a glass, and Slack's formula a rough one for the crystal, with no scattering calculated and the anharmonicity guessed from Poisson's ratio. In our test on 51 measured crystals, with r²SCAN's elastic constants, Slack's was typically off by a factor of 2.6, either way. The ground state's own program gives the stresses. Our own scripts fit the elastic constants to them, and apply the published formulas.", "caveats": ["Our PAW files hold the 4f electrons of Nd in the core, as those of a trivalent ion, so its 4f moments and levels are left out unless a method treats that shell by name."]}, "structure": {"cell": {"a": 4.241, "c": 14.613}, "sites": [["Nd", "4a", 0, 0, 0], ["Al", "4a", 0, 0, 0.4159], ["Ge", "4a", 0, 0, 0.582]], "relaxed_in": "r²SCAN+D3", "starting_structure": "a calculated one from the Materials Project"}, "values": {"longitudinal_sound_speed_of_a_polycrystal_in_km/s": 5.22, "shear_sound_speed_of_a_polycrystal_in_km/s": 3.16, "Debye_mean_of_the_sound_speeds_in_km/s": 3.48, "highest_sound_speed_in_any_direction_in_km/s": 5.6, "lowest_sound_speed_in_any_direction_in_km/s": 2.69, "acoustic_impedance_of_a_polycrystal_in_MRayl": 32.2, "Debye_temperature_from_the_elastic_constants_in_K": 370, "least_lattice_thermal_conductivity_at_300_K_by_Cahill's_model_in_W/(m_K)": 0.75, "lattice_thermal_conductivity_at_300_K_by_Slack's_formula_in_W/(m_K)": null}, "notes_on_the_results": {"notes": ["Sound, from the elastic constants by the DFT code's r²SCAN+D3: in a polycrystal 5.22 km/s lengthwise and 3.16 in shear, from a bulk modulus of 86.0 GPa, a shear modulus of 61.5 GPa and a density of 6.16 g/cm³. Its acoustic impedance is 32.2 MRayl.", "The three waves' speeds in km/s are 4.75, 3.50 and 3.27 along a; 5.60, 3.27 and 3.27 along c. Over all directions they range from 2.69 to 5.60.", "Debye temperature: 370 K, from a mean speed of 3.48 km/s, which is over the single crystal's directions and weights the slowest waves most.", "Cahill's model gives 0.75 W/(m K) at 300 K for the conductivity that its lattice would have as a glass, which is roughly the least that it could have.", "In r²SCAN+D3 it is a metal, whose electrons carry and scatter heat, so Slack's estimate is left out."]}, "run_times": {"this_calculation": ["r²SCAN+D3 relaxation in a fixed cell for the elastic constants, 4 runs (6 atoms, 16×16×16 k-mesh): from 81 s (3 steps) to 2.5 min (5 steps) on 16 vCPUs (AMD EPYC), summing to 7.8 min."]}}